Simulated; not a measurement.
{"formula": "YCuP", "space_group": "P-6m2", "property": "electric field gradients and quadrupole couplings", "method": {"name": "r²SCAN", "program": "dft", "known_error": "In our tests on 74 crystals, 83 quadrupole couplings of various elements lay typically 10% from the measured ones, and within 25% four times in five, though small ones can be far off."}, "notes": ["The gradients are for atoms at rest. Vzz is the tensor's principal value of largest size. A coupling is the size of eQVzz/h, for the isotope's tabulated quadrupole moment Q (Stone, IAEA, INDC(NDS)-0833, 2021)."], "caution": "Some of these results are doubtful; see the notes after them.", "structure": {"cell": {"a": 3.919, "c": 3.957}, "sites": [["Y", "1a", 0, 0, 0], ["Cu", "1d", "1/3", "2/3", 0.5], ["P", "1f", "2/3", "1/3", 0.5]], "relaxed_in": "r²SCAN", "starting_structure": "a calculated one from the Alexandria database"}, "values": {"sites": {"Y": {"Vzz_1e21_V_per_m2": 2.68, "asymmetry": 0.0}, "Cu": {"Vzz_1e21_V_per_m2": 1.82, "asymmetry": 0.0, "Vzz_axis": "along c", "isotope": "63Cu", "quadrupole_coupling_size_MHz": 9.71, "highest_NQR_line_MHz": 4.85}, "P": {"Vzz_1e21_V_per_m2": -1.39, "asymmetry": 0.0}}}, "ground_state": {"method": "r²SCAN", "program": "dft", "energy_above_hull_meV_per_atom": 105, "magnetic_order": "none"}, "notes_on_the_results": {"notes": ["By Löwdin's projections, Cu's d orbitals hold 9.67 electrons, and dxy + dx²−y² − (dxz + dyz)/2 − dz² is −0.03, with z along the axis of Vzz. These counts move charge from anions to cations, so they compare only between sites with like neighbours, and to about 0.03 electron. A positive imbalance makes Vzz more positive, but uneven p orbitals, which aren't counted, often outweigh it.", "At Y and P, a coarser mesh of k-points may change the gradient by up to a quarter, or by 0.04 × 10²¹ V/m² where it is small."]}, "run_times": {"this_property": ["r²SCAN single point with electric field gradients (3 atoms, 23,548 k-points): 12 s on 16 vCPUs (AMD EPYC).", "r²SCAN single point with electric field gradients (3 atoms, 21×21×21 k-mesh): 23 s on 4 vCPUs (Intel Xeon).", "r²SCAN single point (3 atoms, 17×17×17 k-mesh): 19 s on 4 vCPUs (Intel Xeon).", "Together these used 6.0 vCPU-minutes."]}}